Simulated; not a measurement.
{"formula": "Zr2Pd2GaSb", "space_group": "I-42d", "property": "lattice thermal conductivity", "of": {"temperature_K": 600}, "method": {"name": "the phonons' Boltzmann equation with three-phonon, four-phonon and isotope scattering, and wave-like tunnelling between branches, on forces from r²SCAN", "program": "The DFT code, phono3py 4.13 and FourPhonon 1.3, with our own scripts for the force constants", "known_error": "In our test of r²SCAN near 300 K on 44 crystals that are bonded in three dimensions, it lay typically 13% above single crystals' measured values and 50% above polycrystals', and one in ten was off by a factor of 2."}, "notes": ["The crystal is taken as perfectly ordered, and any mixing of its elements on one kind of site, as in a solid solution, would usually lower the conductivity, and greatly if their masses differ widely.", "The conductivity is a mean over directions, for the perfect lattice as it is at 0 K, whether or not that survives to this temperature.", "The force constants were fitted to the forces in 118 randomly displaced supercells, with Born charges found by perturbation theory with r²SCAN.", "The strongest bonds set the cubic forces' share, which says little of a loosely held atom.", "The carriers' medians are weighted by the heat that each mode carries, and that of the free path needn't be the product of the other two. These medians follow whichever modes still carry the heat, so more scattering can raise them.", "Branches are counted from the lowest at each wavevector.", "The phonons' mesh has 810 wavevectors, and a listed mode's share of the heat is that of all its equivalent wavevectors together. The modes nearest Γ also stand for the longer waves that the mesh misses, so their shares, and those of the lowest frequencies, depend on the mesh.", "Tunnelling between branches is in the conductivity, and is left out of the shares of the heat and of the medians.", "Wavevectors q are in the reciprocal axes of the conventional cell.", "The values leave out spin–orbit coupling.", "The remaining notes are on the crystal's structure and ground state.", "In an intermetallic compound, boride, carbide or silicide of a transition metal, the gap in r²SCAN can be too wide as well as too narrow."], "values": {"conductivity_W_per_m_K": 5.7, "conductivity_by_axis_W_per_m_K": {"a": 5.8, "b": 5.8, "c": 5.5}, "isotopically_pure_conductivity_W_per_m_K": 5.8, "conductivity_in_100_nm_grains_W_per_m_K": 3.9, "conductivity_by_axis_within_one_100_nm_grain_W_per_m_K": {"a": 4.0, "b": 4.0, "c": 3.8}, "frequency_below_which_heat_is_carried_in_100_nm_grains_cm-1": {"50%": 79, "90%": 141}, "percent_of_heat_by_the_lowest_three_branches_in_100_nm_grains": 59, "lattice_thermal_diffusivity_mm2_per_s": 2.9, "isochoric_heat_capacity_MJ_per_m3_K": 2.0, "heat_carriers": {"median_free_path_nm": 33, "median_speed_km_per_s": 2.6, "median_lifetime_ps": 9.2, "percent_of_heat_capacity_that_carries_half_the_heat": 1.3}, "frequency_below_which_heat_is_carried_cm-1": {"50%": 61, "90%": 129}, "percent_of_heat_by_frequency_cm-1": {"0 to 20": 9, "20 to 40": 20, "40 to 60": 20, "60 to 80": 15, "80 to 100": 13, "100 to 120": 10, "120 to 140": 6, "140 to 160": 3, "over 160": 4}, "percent_of_heat_by_branch": {"1": 21, "2": 21, "3": 29, "4": 3, "5": 4, "6": 2, "7 to 36": 20}, "modes_that_carry_the_most_heat": [{"branch": 3, "at": "q = (1/9, 0, 0)", "equivalent_wavevectors": 4, "frequency_cm-1": 29, "speed_km_per_s": 4.8, "lifetime_ps": 62, "percent_of_heat": 4.3}, {"branch": 3, "at": "q = (1/9, 0, 1/5)", "equivalent_wavevectors": 8, "frequency_cm-1": 41, "speed_km_per_s": 5.0, "lifetime_ps": 32, "percent_of_heat": 3.9}, {"branch": 3, "at": "q = (0, 0, 1/5)", "equivalent_wavevectors": 2, "frequency_cm-1": 26, "speed_km_per_s": 4.8, "lifetime_ps": 81, "percent_of_heat": 2.4}, {"branch": 2, "at": "q = (1/9, 0, 1/5)", "equivalent_wavevectors": 8, "frequency_cm-1": 23, "speed_km_per_s": 2.9, "lifetime_ps": 60, "percent_of_heat": 2.4}, {"branch": 2, "at": "q = (1/9, 0, 0)", "equivalent_wavevectors": 4, "frequency_cm-1": 17, "speed_km_per_s": 2.9, "lifetime_ps": 95, "percent_of_heat": 2.3}, {"branch": 1, "at": "q = (1/9, 0, 0)", "equivalent_wavevectors": 4, "frequency_cm-1": 17, "speed_km_per_s": 2.9, "lifetime_ps": 90, "percent_of_heat": 2.2}, {"branch": 3, "at": "q = (1/9, 1/9, 1/5)", "equivalent_wavevectors": 8, "frequency_cm-1": 52, "speed_km_per_s": 5.0, "lifetime_ps": 18, "percent_of_heat": 2.0}, {"branch": 1, "at": "q = (1/9, 0, 1/5)", "equivalent_wavevectors": 8, "frequency_cm-1": 19, "speed_km_per_s": 2.4, "lifetime_ps": 67, "percent_of_heat": 1.8}], "heat_capacity_weighted_anharmonic_linewidth_percent_of_frequency": 0.94, "cubic_forces_at_classical_thermal_displacements_percent_of_harmonic": 20, "four_phonon_percent_of_heat_carrying_phonons_scattering": 8, "tunnelling_percent_of_conductivity": 5}, "structure": {"cell": {"a": 6.266, "c": 12.507}, "sites": [["Zr", "8c", 0, 0, 0.2441], ["Pd", "8d", 0.246, 0.25, 0.125], ["Ga", "4a", 0, 0, 0], ["Sb", "4b", 0, 0, 0.5]], "relaxed_in": "r²SCAN", "starting_structure": "a calculated one from the Open Quantum Materials Database"}, "ground_state": {"method": "r²SCAN", "program": "dft", "energy_above_hull_meV_per_atom": 0, "magnetic_order": "none"}, "notes_on_the_results": {"notes": ["The conductivity would be 11% higher without four-phonon scattering, and 1% lower in the relaxation-time approximation.", "Our own correction for the longest sound waves, which phono3py's mesh samples poorly, gives 10% of the conductivity.", "The grains' walls are taken to scatter every phonon. The conductivity in grains includes 0.31 W/(m K) of tunnelling, which was calculated again with the walls' scattering added to the modes' widths. The values by axis within one grain include tunnelling.", "Tunnelling isn't calculated again for the mean values without four-phonon scattering and with one isotope of each element, but is held at 0.31 W/(m K).", "By the fitted force constants, the lowest optical mode at Γ is 108 cm⁻¹, moving the atoms mostly perpendicular to c, with 46% of its kinetic energy on Sb, 32% on Pd and 19% on Zr; and the lowest mode of the waves that double the cell, at q = (1/2, 0, 1/2), is 69 cm⁻¹, with 39% of its kinetic energy on Pd, 31% on Sb and 27% on Zr. A mode can be low because its atoms are heavy, so these shares needn't show which atom is held most loosely.", "A separate calculation of its harmonic spectrum, by frozen waves, found no imaginary mode at its own wavevectors."]}, "run_times": {"this_property": ["Drawing of randomly displaced supercells: 1 s on 4 vCPUs (AMD EPYC).", "r²SCAN single point, 112 runs: from 10 s (48 atoms, 2×2×2 k-mesh) to 43 s (60 atoms, 12 k-points) on 16 vCPUs (AMD EPYC), summing to 39 min.", "r²SCAN single point, 10 runs (36 atoms, 9 k-points): 36 to 47 s each on 4 vCPUs (AMD EPYC), summing to 7.0 min.", "r²SCAN DFPT permittivity and Born charges with their ground state (12 atoms, 147 k-points, further k-points of its own for the field's response): 30 s on 16 vCPUs (AMD EPYC).", "phono3py and FourPhonon, phonon Boltzmann transport with three-phonon scattering and randomly sampled four-phonon processes, after a fit of force constants to given forces (12 atoms, 810 three-phonon q-points): 2.9 min on 16 vCPUs (AMD EPYC).", "Together these used 12 vCPU-hours."]}}